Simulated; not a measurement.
{"series": "Loss of H from BHₙCl₃₋ₙ as a radical, in the gas", "what_changes": "the number of H ligands, n", "about": "These values are gathered from the members' own records, and the series may have further members that aren't given here. A pair of members is compared in the methods that have both. The methods disagree on it if two put it in opposite orders, each by more than any stated margin, and it's otherwise too close to tell if one is within that margin. Signs are counted likewise. A percentage is null where the mean size is within the margin. Agreement between methods doesn't show that they're right.", "quantities": [{"quantity": "the reaction's enthalpy at 298 K, in kJ/mol", "methods_and_checks": ["Single points, in Gaussian bases, on PBE0-D3(BJ) structures, with shared vibrational and spin–orbit terms. CCSD(T) is in a triple-zeta basis, with MP2's correction to quadruple zeta. A member may never have been made. The check that follows covers only the members that are marked as within it. On 36 measured main-group bond enthalpies (nearly all to H, halogens or alkyls, and none of them to Ga or In), ωB97M-V is off by a mean of 10 kJ/mol (3.1%), and passes the marks that were set beforehand."], "members": [{"member": "BHCl2", "ωB97M-V": 443.7, "PBE0-D3(BJ)": 419.9, "r²SCAN-D4": 414.4, "ωB97M(2)": 440.5, "CCSD(T)": 437.8}, {"member": "BH3", "ωB97M-V": 444.8, "PBE0-D3(BJ)": 423.9, "r²SCAN-D4": 421.3, "ωB97M(2)": 441.0, "CCSD(T)": 438.9}], "agreement": {"margin": 4.0, "all methods": {"on_each_member's_sign": {"agree": 2, "disagree": 0}, "on_each_pair's_order": {"agree": 0, "disagree": 0, "too_close_to_tell": 1}}, "PBE0-D3(BJ) against ωB97M-V": {"on_each_member's_sign": {"agree": 2, "disagree": 0}, "on_each_pair's_order": {"agree": 0, "disagree": 0, "too_close_to_tell": 1}, "mean_difference": -22.4, "mean_absolute_difference_as_percent_of_the_mean_size": 5.0, "mean_absolute_difference_in_changes_between_members_as_percent_of_their_mean_size": null}, "r²SCAN-D4 against ωB97M-V": {"on_each_member's_sign": {"agree": 2, "disagree": 0}, "on_each_pair's_order": {"agree": 0, "disagree": 0, "too_close_to_tell": 1}, "mean_difference": -26.4, "mean_absolute_difference_as_percent_of_the_mean_size": 5.9, "mean_absolute_difference_in_changes_between_members_as_percent_of_their_mean_size": null}, "ωB97M(2) against ωB97M-V": {"on_each_member's_sign": {"agree": 2, "disagree": 0}, "on_each_pair's_order": {"agree": 0, "disagree": 0, "too_close_to_tell": 1}, "mean_difference": -3.5, "mean_absolute_difference_as_percent_of_the_mean_size": 0.8, "mean_absolute_difference_in_changes_between_members_as_percent_of_their_mean_size": null}, "CCSD(T) against ωB97M-V": {"on_each_member's_sign": {"agree": 2, "disagree": 0}, "on_each_pair's_order": {"agree": 0, "disagree": 0, "too_close_to_tell": 1}, "mean_difference": -5.9, "mean_absolute_difference_as_percent_of_the_mean_size": 1.3, "mean_absolute_difference_in_changes_between_members_as_percent_of_their_mean_size": null}}}, {"quantity": "the length of the bond that breaks, in Å", "methods_and_checks": ["Relaxed in PBE0-D3(BJ), in the DFT code. On 33 measured gas-phase bond lengths, PBE0-D3(BJ) is off by a mean of 0.009 Å (0.5%), and passes the marks that were set beforehand."], "members": [{"member": "BHCl2", "PBE0-D3(BJ)": 1.186}, {"member": "BH3", "PBE0-D3(BJ)": 1.193}]}]}